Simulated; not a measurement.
{"formula": "LaCoRhAs2", "space_group": "P4/nmm", "property": "relaxed structure and formation energy", "method": {"name": "r²SCAN", "program": "dft", "known_error": "On magnetic metals in our tests, it missed measured formation enthalpies by 0.08 eV per atom and volumes by 2% on average. Its competing phases and elements may have used any of our builds. Put on one zero, their energies agreed within 0.13 meV per atom in nine of ten, but about one magnetic run in fifty ended in another state."}, "notes": ["A learned potential took the relaxation's first steps, and DFT finished it. No distortion of lower symmetry was looked for, except any that an order of spins or orbitals brings, so the crystal may be unstable against one.", "The hull is built from a list of measured and predicted phases of these elements, in the same method. Most of those were relaxed by a learned potential and then loosely by DFT, which in a few left the potential's cell as it was.", "In our tests the cohesive energies of 22 transition metals missed by 0.4 eV per atom on average, and a compound carries its elements' errors in proportion.", "The states at the Fermi level are averaged over about 0.1 eV.", "A label such as As1 counts that element's sites, in the structure's order.", "r²SCAN puts the magnetic metals Cr, Fe and Co too low in energy beside many of their compounds, so one that has been made can seem unstable, most of all where that element is among its competing phases. In our tests, the formation energies of CoSb, Co₂P, Zr₂Co, HfCo₂, FeGe, FeSi and Cr₃Si lay about 0.1 to 0.2 eV per atom above measured ones, but those of Pt's alloys with Cr or Fe (CrPt₃, FePt, FePt₃ and Fe₃Pt) lay about as far below.", "r²SCAN can give a metal moments that are too large, or that the real one lacks, and can choose the wrong order."], "caution": "Some of these results are doubtful; see the notes after them.", "structure": {"origin_choice": 2, "cell": {"a": 4.304, "c": 9.689}, "sites": [["La", "2c", 0.25, 0.25, 0.2451], ["Co", "2a", 0.75, 0.25, 0], ["Rh", "2c", 0.25, 0.25, 0.6206], ["As", "2b", 0.75, 0.25, 0.5], ["As", "2c", 0.25, 0.25, 0.8813]], "relaxed_in": "r²SCAN", "before_relaxation": {"source": "a calculated one from the Open Quantum Materials Database", "space_group": "P4/nmm", "origin_choice": 2, "cell": {"a": 4.284, "c": 9.799}, "sites": [["La", "2c", 0.25, 0.25, 0.2466], ["Co", "2a", 0.75, 0.25, 0], ["Rh", "2c", 0.25, 0.25, 0.6264], ["As", "2b", 0.75, 0.25, 0.5], ["As", "2c", 0.25, 0.25, 0.8819]]}}, "values": {"formation_energy_eV_per_atom": -0.876, "energy_above_hull_meV_per_atom": 82, "cohesive_energy_eV_per_atom": 4.84, "band_gap_eV": 0.0, "states_at_fermi_level_per_eV_per_atom": 0.51, "unenhanced_sommerfeld_coefficient_mJ_per_K2_per_mol_of_atoms": 1.2, "density_g_per_cm3": 8.34, "volume_Å3_per_atom": 17.95, "magnetic_order": "ferromagnetic", "kind_of_order_is_decided_in_this_method": false, "net_moment_μB_per_formula_unit": 1.1, "dimensions_of_bonding": 3, "is_polar": false, "nearest_neighbours_Å": {"Co–As": 2.44, "Rh–As": 2.45, "La–Co": 3.2}, "neighbours": {"La": "4 Co at 3.20 Å, 8 As at 3.28 Å and 4 Rh at 3.31 Å [1 more As at 3.52 Å]", "Co": "4 As at 2.44 Å, 4 Co at 3.04 Å and 4 La at 3.20 Å [CoAs₄ tetrahedron, angles 103 to 124°]", "Rh": "5 As (4 at 2.45 and 1 at 2.53 Å) and 4 La at 3.31 Å [distorted RhAs₅ square pyramid]", "As1": "4 Rh at 2.45 Å and 4 La at 3.28 Å", "As2": "4 Co at 2.44 Å, 1 Rh at 2.53 Å and 4 La at 3.28 Å"}, "shortest_distances_of_other_pairs_Å": {"Rh–Rh": 3.84}, "lowest_mixture_of_other_formulas": [{"formula": "LaRh2As2", "space_group": "P4/nmm", "share_of_atoms": 0.333, "formation_energy_eV_per_atom": -1.066, "structure_is_from": "the Materials Project"}, {"formula": "LaAs", "space_group": "Fm-3m", "share_of_atoms": 0.267, "formation_energy_eV_per_atom": -1.838, "structure_is_from": "the Materials Project"}, {"formula": "RhAs2", "space_group": "P2_1/c", "share_of_atoms": 0.2, "formation_energy_eV_per_atom": -0.568, "structure_is_from": "the Materials Project"}, {"formula": "Co", "share_of_atoms": 0.2}], "energy_above_that_mixture_meV_per_atom": 82}, "notes_on_the_results": {"notes": ["Through its 8 As, La shares faces with 4 La and 5 Rh, edges with 4 La and 4 Co, and corners with 4 La, 8 Co and 4 Rh. Through its 4 As, Co shares edges with 4 La and 4 Co, and corners with 8 La, 4 Co (Co–As–Co 124°) and 4 Rh. Through its 5 As, Rh shares faces with 5 La, edges with 4 Rh, and corners with 4 La, 4 Co and 4 Rh (Rh–As–Rh 123°).", "The formation energy is relative to double hcp La, ferromagnetic fcc Co (lower in r²SCAN than its usual form), fcc Rh and black As (not its usual form).", "Another structure of this formula, one built by analogy with a form of LaNiRhAs₂, in space group P4/nmm too but with its atoms arranged differently, lies 52 meV per atom below the crystal. That structure has a formation energy of −0.929 eV per atom and 17.3 Å³ per atom, and is listed with 10 atoms in its primitive cell. On its own mesh of k-points, that structure's gap is zero in r²SCAN.", "The magnetic order is undecided, since the lowest states are too close to rank with confidence."]}, "run_times": {"relaxation_and_ground_state": ["The learned potential PET-OMat, first guess at the structure, which DFT may not use (10 atoms): 10 s on 4 vCPUs (AMD EPYC).", "r²SCAN single point, 8 runs (10 atoms): from 11 s (192 k-points, light settings) to 38 s (486 k-points, spin-polarised) on 4 vCPUs (Intel Xeon), summing to 2.9 min.", "r²SCAN single point, 10 runs (spin-polarised): from 13 s (20 atoms, 98 k-points, light settings) to 71 s (40 atoms, 48 k-points, light settings) on 16 vCPUs, summing to 5.6 min.", "r²SCAN relaxation, 3 runs (spin-polarised): from 15 s (10 atoms, 216 k-points, 5 steps) to 29 s (20 atoms, 100 k-points, 5 steps) on 16 vCPUs, summing to 59 s.", "r²SCAN single point with band energies (10 atoms, 512 k-points, bands at 126 k-points, spin-polarised): 13 s on 16 vCPUs (AMD EPYC).", "Together these used 2.0 vCPU-hours."]}}